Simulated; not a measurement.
{"series": "A radical breaks one of a surface atom's bonds (the etchant: Cl; the atom's end groups: F₃; the atom's bonds to the solid: 1; the atom that the radical attacks: the reacting one; the earlier steps: 1 × HF; the kind of bond: one to the solid)", "what_changes": "the surface and its site", "about": "These values are gathered from the members' own records, and the series may have further members that aren't given here. A pair of members is compared in the methods that have both. The methods disagree on it if two put it in opposite orders, each by more than any stated margin, and it's otherwise too close to tell if one is within that margin. Signs are counted likewise. A percentage is null where the mean size is within the margin. Agreement between methods doesn't show that they're right.", "quantities": [{"quantity": "the barrier from the lowest earlier minimum on the surface to the saddle, in eV", "methods_and_checks": ["Plane-wave PAW DFT on slabs in the DFT code, with no zero-point terms. A learned potential proposed the structures, r²SCAN+rVV10 converged them, and any other method is a single point on those. For five abstractions of H from silanes and germane by H or Br atoms in the gas, whose measured activation energies are 0.03 to 0.22 eV, r²SCAN+rVV10 and HSE06-D3(BJ) gave no barrier, and CCSD(T) on r²SCAN+rVV10's paths was 67% too low, so all missed our mark. The highest step of one atom's removal didn't predict the measured activation energies of eight whole etches of Si and SiO₂, and missed our mark. Three of those, all by halogens or their atoms, had a stage for which no path to a stable product was found, and the other five were off by 0.8 eV on average (about 80%). RPBE has no dispersion term, so can put a state that dispersion binds, as it does a large adsorbed molecule, far too high. The methods' agreement is therefore also counted without it. A value “on a cluster” is a hybrid's on the slab, corrected to the named method on a cluster that is cut from it, and so isn't independent of that hybrid's."], "members": [{"member": "amorphous SiO₂ with 4.1 F per nm²; site 2; (*O)SiF₃; bond to *O (a back bond)", "note": "Its own record lists a doubt.", "r²SCAN+rVV10": 1.05, "CCSD(T) on a cluster": 1.59, "HSE06-D3(BJ)": 1.16, "rev-vdW-DF2": 0.94, "RPBE": 0.88, "ωB97M-V": 1.33}, {"member": "α-quartz SiO₂(0001) with 9.7 F per nm²; site 1; (*O)SiF₃; bond to *O (a back bond)", "note": "Its own record lists a doubt.", "r²SCAN+rVV10": 1.32, "CCSD(T) on a cluster": 2.06, "HSE06-D3(BJ)": 1.63, "rev-vdW-DF2": 1.13, "RPBE": 1.13, "ωB97M-V on a cluster": 1.76}], "agreement": {"margin": 0.03, "all methods but CCSD(T) on a cluster and RPBE and ωB97M-V on a cluster": {"on_each_member's_sign": {"agree": 2, "disagree": 0}, "on_each_pair's_order": {"agree": 1, "disagree": 0}}, "all methods": {"on_each_member's_sign": {"agree": 2, "disagree": 0}, "on_each_pair's_order": {"agree": 1, "disagree": 0}}, "HSE06-D3(BJ) against r²SCAN+rVV10": {"on_each_member's_sign": {"agree": 2, "disagree": 0}, "on_each_pair's_order": {"agree": 1, "disagree": 0}, "mean_difference": 0.21, "mean_absolute_difference_as_percent_of_the_mean_size": 17.7, "mean_absolute_difference_in_changes_between_members_as_percent_of_their_mean_size": 74.1}, "rev-vdW-DF2 against r²SCAN+rVV10": {"on_each_member's_sign": {"agree": 2, "disagree": 0}, "on_each_pair's_order": {"agree": 1, "disagree": 0}, "mean_difference": -0.15, "mean_absolute_difference_as_percent_of_the_mean_size": 12.7, "mean_absolute_difference_in_changes_between_members_as_percent_of_their_mean_size": 29.6}, "CCSD(T) on a cluster against r²SCAN+rVV10": {"on_each_member's_sign": {"agree": 2, "disagree": 0}, "on_each_pair's_order": {"agree": 1, "disagree": 0}, "mean_difference": 0.64, "mean_absolute_difference_as_percent_of_the_mean_size": 54.0, "mean_absolute_difference_in_changes_between_members_as_percent_of_their_mean_size": 74.1}, "RPBE against r²SCAN+rVV10": {"on_each_member's_sign": {"agree": 2, "disagree": 0}, "on_each_pair's_order": {"agree": 1, "disagree": 0}, "mean_difference": -0.18, "mean_absolute_difference_as_percent_of_the_mean_size": 15.2, "mean_absolute_difference_in_changes_between_members_as_percent_of_their_mean_size": 7.4}}}, {"quantity": "the largest rise on the whole way from the reactants to the products, any desorption included, in eV", "methods_and_checks": ["Plane-wave PAW DFT on slabs in the DFT code, with no zero-point terms. A learned potential proposed the structures, r²SCAN+rVV10 converged them, and any other method is a single point on those. For five abstractions of H from silanes and germane by H or Br atoms in the gas, whose measured activation energies are 0.03 to 0.22 eV, r²SCAN+rVV10 and HSE06-D3(BJ) gave no barrier, and CCSD(T) on r²SCAN+rVV10's paths was 67% too low, so all missed our mark. The highest step of one atom's removal didn't predict the measured activation energies of eight whole etches of Si and SiO₂, and missed our mark. Three of those, all by halogens or their atoms, had a stage for which no path to a stable product was found, and the other five were off by 0.8 eV on average (about 80%). RPBE has no dispersion term, so can put a state that dispersion binds, as it does a large adsorbed molecule, far too high. The methods' agreement is therefore also counted without it. A value “on a cluster” is a hybrid's on the slab, corrected to the named method on a cluster that is cut from it, and so isn't independent of that hybrid's."], "members": [{"member": "amorphous SiO₂ with 4.1 F per nm²; site 2; (*O)SiF₃; bond to *O (a back bond)", "note": "Its own record lists a doubt.", "r²SCAN+rVV10": 1.5, "CCSD(T) on a cluster": 1.79, "HSE06-D3(BJ)": 1.51, "rev-vdW-DF2": 1.38, "RPBE": 0.99, "ωB97M-V": 1.6}, {"member": "α-quartz SiO₂(0001) with 9.7 F per nm²; site 1; (*O)SiF₃; bond to *O (a back bond)", "note": "Its own record lists a doubt.", "r²SCAN+rVV10": 1.54, "CCSD(T) on a cluster": 2.06, "HSE06-D3(BJ)": 1.63, "rev-vdW-DF2": 1.32, "RPBE": 1.23, "ωB97M-V on a cluster": 1.76}], "agreement": {"margin": 0.03, "all methods but CCSD(T) on a cluster and RPBE and ωB97M-V on a cluster": {"on_each_member's_sign": {"agree": 2, "disagree": 0}, "on_each_pair's_order": {"agree": 0, "disagree": 1}}, "all methods": {"on_each_member's_sign": {"agree": 2, "disagree": 0}, "on_each_pair's_order": {"agree": 0, "disagree": 1}}, "HSE06-D3(BJ) against r²SCAN+rVV10": {"on_each_member's_sign": {"agree": 2, "disagree": 0}, "on_each_pair's_order": {"agree": 1, "disagree": 0}, "mean_difference": 0.05, "mean_absolute_difference_as_percent_of_the_mean_size": 3.3, "mean_absolute_difference_in_changes_between_members_as_percent_of_their_mean_size": 200.0}, "rev-vdW-DF2 against r²SCAN+rVV10": {"on_each_member's_sign": {"agree": 2, "disagree": 0}, "on_each_pair's_order": {"agree": 0, "disagree": 1}, "mean_difference": -0.17, "mean_absolute_difference_as_percent_of_the_mean_size": 11.2, "mean_absolute_difference_in_changes_between_members_as_percent_of_their_mean_size": 250.0}, "CCSD(T) on a cluster against r²SCAN+rVV10": {"on_each_member's_sign": {"agree": 2, "disagree": 0}, "on_each_pair's_order": {"agree": 1, "disagree": 0}, "mean_difference": 0.405, "mean_absolute_difference_as_percent_of_the_mean_size": 26.6, "mean_absolute_difference_in_changes_between_members_as_percent_of_their_mean_size": 575.0}, "RPBE against r²SCAN+rVV10": {"on_each_member's_sign": {"agree": 2, "disagree": 0}, "on_each_pair's_order": {"agree": 1, "disagree": 0}, "mean_difference": -0.41, "mean_absolute_difference_as_percent_of_the_mean_size": 27.0, "mean_absolute_difference_in_changes_between_members_as_percent_of_their_mean_size": 500.0}}}, {"quantity": "the saddle's energy from the gas, in eV", "methods_and_checks": ["Plane-wave PAW DFT on slabs in the DFT code, with no zero-point terms. A learned potential proposed the structures, r²SCAN+rVV10 converged them, and any other method is a single point on those. For five abstractions of H from silanes and germane by H or Br atoms in the gas, whose measured activation energies are 0.03 to 0.22 eV, r²SCAN+rVV10 and HSE06-D3(BJ) gave no barrier, and CCSD(T) on r²SCAN+rVV10's paths was 67% too low, so all missed our mark. The highest step of one atom's removal didn't predict the measured activation energies of eight whole etches of Si and SiO₂, and missed our mark. Three of those, all by halogens or their atoms, had a stage for which no path to a stable product was found, and the other five were off by 0.8 eV on average (about 80%). RPBE has no dispersion term, so can put a state that dispersion binds, as it does a large adsorbed molecule, far too high. The methods' agreement is therefore also counted without it. A value “on a cluster” is a hybrid's on the slab, corrected to the named method on a cluster that is cut from it, and so isn't independent of that hybrid's."], "members": [{"member": "amorphous SiO₂ with 4.1 F per nm²; site 2; (*O)SiF₃; bond to *O (a back bond)", "note": "Its own record lists a doubt.", "r²SCAN+rVV10": 0.8, "CCSD(T) on a cluster": 1.41, "HSE06-D3(BJ)": 0.99, "rev-vdW-DF2": 0.71, "RPBE": 0.99, "ωB97M-V": 1.14}, {"member": "α-quartz SiO₂(0001) with 9.7 F per nm²; site 1; (*O)SiF₃; bond to *O (a back bond)", "note": "Its own record lists a doubt.", "r²SCAN+rVV10": 1.13, "CCSD(T) on a cluster": 1.92, "HSE06-D3(BJ)": 1.47, "rev-vdW-DF2": 0.98, "RPBE": 1.23, "ωB97M-V on a cluster": 1.6}], "agreement": {"margin": 0.03, "all methods but CCSD(T) on a cluster and RPBE and ωB97M-V on a cluster": {"on_each_member's_sign": {"agree": 2, "disagree": 0}, "on_each_pair's_order": {"agree": 1, "disagree": 0}}, "all methods": {"on_each_member's_sign": {"agree": 2, "disagree": 0}, "on_each_pair's_order": {"agree": 1, "disagree": 0}}, "HSE06-D3(BJ) against r²SCAN+rVV10": {"on_each_member's_sign": {"agree": 2, "disagree": 0}, "on_each_pair's_order": {"agree": 1, "disagree": 0}, "mean_difference": 0.265, "mean_absolute_difference_as_percent_of_the_mean_size": 27.5, "mean_absolute_difference_in_changes_between_members_as_percent_of_their_mean_size": 45.5}, "rev-vdW-DF2 against r²SCAN+rVV10": {"on_each_member's_sign": {"agree": 2, "disagree": 0}, "on_each_pair's_order": {"agree": 1, "disagree": 0}, "mean_difference": -0.12, "mean_absolute_difference_as_percent_of_the_mean_size": 12.4, "mean_absolute_difference_in_changes_between_members_as_percent_of_their_mean_size": 18.2}, "CCSD(T) on a cluster against r²SCAN+rVV10": {"on_each_member's_sign": {"agree": 2, "disagree": 0}, "on_each_pair's_order": {"agree": 1, "disagree": 0}, "mean_difference": 0.7, "mean_absolute_difference_as_percent_of_the_mean_size": 72.5, "mean_absolute_difference_in_changes_between_members_as_percent_of_their_mean_size": 54.5}, "RPBE against r²SCAN+rVV10": {"on_each_member's_sign": {"agree": 2, "disagree": 0}, "on_each_pair's_order": {"agree": 1, "disagree": 0}, "mean_difference": 0.145, "mean_absolute_difference_as_percent_of_the_mean_size": 15.0, "mean_absolute_difference_in_changes_between_members_as_percent_of_their_mean_size": 27.3}}}, {"quantity": "the adsorption energy, in eV", "methods_and_checks": ["Plane-wave PAW DFT on slabs in the DFT code, with no zero-point terms. A learned potential proposed the structures, r²SCAN+rVV10 converged them, and any other method is a single point on those. For five abstractions of H from silanes and germane by H or Br atoms in the gas, whose measured activation energies are 0.03 to 0.22 eV, r²SCAN+rVV10 and HSE06-D3(BJ) gave no barrier, and CCSD(T) on r²SCAN+rVV10's paths was 67% too low, so all missed our mark. The highest step of one atom's removal didn't predict the measured activation energies of eight whole etches of Si and SiO₂, and missed our mark. Three of those, all by halogens or their atoms, had a stage for which no path to a stable product was found, and the other five were off by 0.8 eV on average (about 80%). RPBE has no dispersion term, so can put a state that dispersion binds, as it does a large adsorbed molecule, far too high. The methods' agreement is therefore also counted without it. A value “on a cluster” is a hybrid's on the slab, corrected to the named method on a cluster that is cut from it, and so isn't independent of that hybrid's."], "members": [{"member": "amorphous SiO₂ with 4.1 F per nm²; site 2; (*O)SiF₃; bond to *O (a back bond)", "note": "Its own record lists a doubt.", "r²SCAN+rVV10": -0.25, "CCSD(T) on a cluster": -0.18, "HSE06-D3(BJ)": -0.17, "rev-vdW-DF2": -0.23, "RPBE": 0.11, "ωB97M-V": -0.19}, {"member": "α-quartz SiO₂(0001) with 9.7 F per nm²; site 1; (*O)SiF₃; bond to *O (a back bond)", "note": "Its own record lists a doubt.", "r²SCAN+rVV10": -0.19, "CCSD(T) on a cluster": -0.14, "HSE06-D3(BJ)": -0.16, "rev-vdW-DF2": -0.15, "RPBE": 0.09, "ωB97M-V on a cluster": -0.15}], "agreement": {"margin": 0.03, "all methods but CCSD(T) on a cluster and RPBE and ωB97M-V on a cluster": {"on_each_member's_sign": {"agree": 2, "disagree": 0}, "on_each_pair's_order": {"agree": 0, "disagree": 0, "too_close_to_tell": 1}}, "all methods": {"on_each_member's_sign": {"agree": 0, "disagree": 2}, "on_each_pair's_order": {"agree": 0, "disagree": 0, "too_close_to_tell": 1}}, "HSE06-D3(BJ) against r²SCAN+rVV10": {"on_each_member's_sign": {"agree": 2, "disagree": 0}, "on_each_pair's_order": {"agree": 0, "disagree": 0, "too_close_to_tell": 1}, "mean_difference": 0.055, "mean_absolute_difference_as_percent_of_the_mean_size": 25.0, "mean_absolute_difference_in_changes_between_members_as_percent_of_their_mean_size": 83.3}, "rev-vdW-DF2 against r²SCAN+rVV10": {"on_each_member's_sign": {"agree": 2, "disagree": 0}, "on_each_pair's_order": {"agree": 1, "disagree": 0}, "mean_difference": 0.03, "mean_absolute_difference_as_percent_of_the_mean_size": 13.6, "mean_absolute_difference_in_changes_between_members_as_percent_of_their_mean_size": 33.3}, "CCSD(T) on a cluster against r²SCAN+rVV10": {"on_each_member's_sign": {"agree": 2, "disagree": 0}, "on_each_pair's_order": {"agree": 1, "disagree": 0}, "mean_difference": 0.06, "mean_absolute_difference_as_percent_of_the_mean_size": 27.3, "mean_absolute_difference_in_changes_between_members_as_percent_of_their_mean_size": 33.3}, "RPBE against r²SCAN+rVV10": {"on_each_member's_sign": {"agree": 0, "disagree": 2}, "on_each_pair's_order": {"agree": 0, "disagree": 0, "too_close_to_tell": 1}, "mean_difference": 0.32, "mean_absolute_difference_as_percent_of_the_mean_size": 145.5, "mean_absolute_difference_in_changes_between_members_as_percent_of_their_mean_size": 133.3}}}, {"quantity": "the reaction energy, in eV", "methods_and_checks": ["Plane-wave PAW DFT on slabs in the DFT code, with no zero-point terms. A learned potential proposed the structures, r²SCAN+rVV10 converged them, and any other method is a single point on those. For five abstractions of H from silanes and germane by H or Br atoms in the gas, whose measured activation energies are 0.03 to 0.22 eV, r²SCAN+rVV10 and HSE06-D3(BJ) gave no barrier, and CCSD(T) on r²SCAN+rVV10's paths was 67% too low, so all missed our mark. The highest step of one atom's removal didn't predict the measured activation energies of eight whole etches of Si and SiO₂, and missed our mark. Three of those, all by halogens or their atoms, had a stage for which no path to a stable product was found, and the other five were off by 0.8 eV on average (about 80%). RPBE has no dispersion term, so can put a state that dispersion binds, as it does a large adsorbed molecule, far too high. The methods' agreement is therefore also counted without it. A value “on a cluster” is a hybrid's on the slab, corrected to the named method on a cluster that is cut from it, and so isn't independent of that hybrid's."], "members": [{"member": "amorphous SiO₂ with 4.1 F per nm²; site 2; (*O)SiF₃; bond to *O (a back bond)", "note": "Its own record lists a doubt.", "r²SCAN+rVV10": 1.24, "CCSD(T) on a cluster": 1.61, "HSE06-D3(BJ)": 1.34, "rev-vdW-DF2": 1.14, "RPBE": 0.74, "ωB97M-V": 1.41}, {"member": "α-quartz SiO₂(0001) with 9.7 F per nm²; site 1; (*O)SiF₃; bond to *O (a back bond)", "note": "Its own record lists a doubt.", "r²SCAN+rVV10": 1.35, "CCSD(T) on a cluster": 1.67, "HSE06-D3(BJ)": 1.38, "rev-vdW-DF2": 1.18, "RPBE": 0.45, "ωB97M-V on a cluster": 1.47}], "agreement": {"margin": 0.03, "all methods but CCSD(T) on a cluster and RPBE and ωB97M-V on a cluster": {"on_each_member's_sign": {"agree": 2, "disagree": 0}, "on_each_pair's_order": {"agree": 1, "disagree": 0}}, "all methods": {"on_each_member's_sign": {"agree": 2, "disagree": 0}, "on_each_pair's_order": {"agree": 0, "disagree": 1}}, "HSE06-D3(BJ) against r²SCAN+rVV10": {"on_each_member's_sign": {"agree": 2, "disagree": 0}, "on_each_pair's_order": {"agree": 1, "disagree": 0}, "mean_difference": 0.065, "mean_absolute_difference_as_percent_of_the_mean_size": 5.0, "mean_absolute_difference_in_changes_between_members_as_percent_of_their_mean_size": 63.6}, "rev-vdW-DF2 against r²SCAN+rVV10": {"on_each_member's_sign": {"agree": 2, "disagree": 0}, "on_each_pair's_order": {"agree": 1, "disagree": 0}, "mean_difference": -0.135, "mean_absolute_difference_as_percent_of_the_mean_size": 10.4, "mean_absolute_difference_in_changes_between_members_as_percent_of_their_mean_size": 63.6}, "CCSD(T) on a cluster against r²SCAN+rVV10": {"on_each_member's_sign": {"agree": 2, "disagree": 0}, "on_each_pair's_order": {"agree": 1, "disagree": 0}, "mean_difference": 0.345, "mean_absolute_difference_as_percent_of_the_mean_size": 26.6, "mean_absolute_difference_in_changes_between_members_as_percent_of_their_mean_size": 45.5}, "RPBE against r²SCAN+rVV10": {"on_each_member's_sign": {"agree": 2, "disagree": 0}, "on_each_pair's_order": {"agree": 0, "disagree": 1}, "mean_difference": -0.7, "mean_absolute_difference_as_percent_of_the_mean_size": 54.1, "mean_absolute_difference_in_changes_between_members_as_percent_of_their_mean_size": 363.6}}}]}